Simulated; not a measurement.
{"film": "amorphous In–Zn oxide (In:Zn = 5:1)", "defect": "an oxygen vacancy", "method": "Plane-wave PAW DFT in VASP 6.6.1, with the potentials In_d, Ga_d_GW, Zn, O and H, at 450 eV, in a periodic amorphous cell of about 72 metal atoms, made self-consistent at the one k-point (¼, ¼, ¼). Each run begins with a rough one in PBEsol, which in a charged cell gives a BRMIX warning, as it starts from neutral atoms. Every run is a single point at a structure that r²SCAN relaxed in our DFT code, in a cell that a learned potential had quenched. A defect's structure is a minimum from a search about one site. It needn't be the lowest there, nor its charge the stable one. The cell has one defect for about 100 O, and a uniform background cancels any charge. Its O are matched to the perfect film's by the least movement, which also names any vacant site, and a distance from the defect is from the nearest of that site and its H. r²SCAN and LAK are meta-GGAs, and HSE06 is a screened hybrid. A shift is a core electron's binding energy, as XPS sees it, less its element's mean in the perfect cell. An initial-state shift has no hole, and is that of the depth of r²SCAN's 1s level, for the metals too. A shift with the hole comes from the cost in total energy of taking an electron from one atom's O 1s, In 3d, Ga 2p or Zn 2p shell and out of the cell, while the valence electrons relax, without spin, and the atoms and the other core electrons are held. That cost less the 1s level's depth is set against its mean over eight O, or two atoms of that metal, drawn at random from the perfect cell, and the difference is added to the initial-state shift. A defect's cell is aligned with the perfect one on the levels of the half of the atoms that lie furthest from the defect. The atoms described are any hydroxyl's O, the nearest metal to any H on metal and, where electrons are trapped, the nearby metal or pair of metals whose spheres gain most s electrons in r²SCAN. Beside an H, those must also match the metals that hold the electrons in our DFT code. If that leaves no O or no metal, the most changed one is added, which is that within 4 Å whose 1s level the defect moves most, up or down. In, Ga and Zn count as bonded to O within 2.65, 2.35 and 2.5 Å, and to H within 2.45, 2.2 and 2.25, and H to O within 1.3.", "film's_making": "The film is modelled by 7 cubic, periodic and stoichiometric cells of 174 atoms, with no surface and no hydrogen of their own. A learned potential cooled each from a melt, at 30 K/ps from 1,900 to 700 K, at no pressure. Most compositions were cooled more slowly, but those like this one then tend to crystallise. 1 more of this film's cells was dropped for beginning to crystallise. r²SCAN relaxed the cells to zero pressure, though a cube keeps a shear stress of about 1 GPa, and aged them: it put a vacancy (neutral, and +2) or a proton at each O, or a hydride beside each metal atom, relaxed, undid that and relaxed again, and kept any form that was over 0.04 eV lower with no O–O or metal–metal bond. A wider search can still find lower ones. A sputtered or ALD film isn't made so, and its structure may differ.", "known_errors": "An initial-state shift can have the wrong sign beside a defect: in our first 450 or so defects, r²SCAN's hole added 0.4 to 1.0 eV at a hydroxyl, and took 0.3 to 1.0 eV from a metal with trapped electrons, 0.2 ± 0.1 from a hydride's metal and 0.1 ± 0.2 from an O beside a vacancy. Beside a charged defect that was alone, with no free carriers, the shifts would be roughly 0.2 eV higher for each positive charge and lower for each negative one, which can be 100% of them, and that isn't added. The few drawn atoms leave the zero of the shifts with a hole unsure by about 0.04 eV, or 8% of a shift of 0.5 eV. In five defects' cells, a cutoff of 600 eV or four k-points moved r²SCAN's shifts by at most 0.01 eV, or 2% of their mean size. Between gases, such shifts were within about 5% of those of PySCF with all electrons, though each metal had only two or three gases. No larger cell was tried, and no second code has repeated a film.", "lab_check": "Against hydroxyls' measured O 1s shifts in eight crystalline hydroxides and oxyhydroxides, r²SCAN's were 14% (0.16 eV) off on average, mostly too small, which passes our bar of 25%. LAK's and HSE06's were 12% off. In amorphous InGaZnO₄, ZnGa₂O₄ and ZnAl₂O₄, seven separations of O 1s from a metal's line, less the same in that metal's own oxide, were 92% (0.23 eV) off in r²SCAN, which misses that bar, though the sources themselves scatter by 0.1 to 0.3 eV. The shifts of metal–metal bonds in GaSe and InSe had the right sign and were 33% too small, but are too few for a test. No shift at a vacancy or a hydride was checked.", "series": "XPS shifts: oxygen vacancies in amorphous In–Zn oxide (In:Zn = 5:1)", "cell": {"name": "cell 7, site 101", "atoms_with_no_defect": "In60 Zn12 O102", "side_Å": 13.26, "film's_density_g/cm³": 6.63}, "charge": "0", "metals_about_the_vacant_site_in_the_perfect_film": "In3", "atoms_within_4_Å_of_the_defect_or_described_below,_by_their_numbers_in_this_cell,_xyz_in_Å": "the vacant site: 0.00 0.00 0.00; In 32: 1.02 -0.61 1.14; In 22: 0.00 1.72 -0.19; In 37: -1.20 -1.11 -1.15; O 92: -2.00 0.86 -0.53; O 134: 2.02 1.01 2.04; O 123: 0.30 1.99 -2.36; O 115: 0.20 -1.73 2.64; O 86: 2.56 -1.82 0.40; O 100: -1.70 -2.68 0.55; O 91: -0.21 3.03 1.51; O 95: -0.17 -2.89 -1.82; O 84: -1.46 -0.36 -3.16; O 93: 1.77 3.06 -0.39; In 21: 1.82 -3.10 -1.07; O 160: -3.19 -1.53 -1.59; O 153: 2.56 -1.76 -2.50", "about_this_form": ["The perfect film here is a lower form of the cell, to which the search for this defect led, though the drawn atoms are the first form's."], "atoms": [{"line": "O 1s of atom 160", "is": "the most changed O within 4 Å", "neighbours_(and_how_many_O_each_metal_has)": "In at 2.08 Å (5 O), In at 2.12 Å (5 O), In at 2.15 Å (6 O)", "from_the_defect_Å": 3.88, "in_the_perfect_film": "In at 2.10 Å (5 O), In at 2.16 Å (6 O), In at 2.23 Å (6 O), In at 2.38 Å (6 O)", "moved_from_there_Å": 1.1, "initial-state_shift_in_r²SCAN_eV": -0.71, "of_which_the_change_from_the_perfect_film_eV": -0.73, "shift_with_the_hole_eV": {"r²SCAN": -0.72, "LAK": -0.73, "HSE06": -0.75}}, {"line": "In 3d of atom 32", "is": "a metal with a share of the trapped electrons", "neighbours": "O at 2.04, 2.09 and 2.11 Å; nearest metal In at 2.88 Å", "from_the_defect_Å": 1.65, "in_the_perfect_film": "O at 2.02, 2.05, 2.06, 2.09 and 2.38 Å; nearest metal In at 3.22 Å", "moved_from_there_Å": 0.43, "s_electrons_gained_in_r²SCAN": 0.11, "initial-state_shift_in_r²SCAN_eV": 0.47, "of_which_the_change_from_the_perfect_film_eV": 0.8, "shift_with_the_hole_eV": {"r²SCAN": -0.06, "LAK": -0.12, "HSE06": -0.06}}, {"line": "In 3d of atom 22", "is": "a metal with a share of the trapped electrons", "neighbours": "O at 2.16, 2.20, 2.21 and 2.22 Å; nearest metal In at 2.88 Å", "from_the_defect_Å": 1.73, "in_the_perfect_film": "O at 2.07, 2.14, 2.15, 2.21 and 2.27 Å; nearest metal In at 3.04 Å", "moved_from_there_Å": 0.45, "s_electrons_gained_in_r²SCAN": 0.07, "initial-state_shift_in_r²SCAN_eV": 0.93, "of_which_the_change_from_the_perfect_film_eV": 0.62, "shift_with_the_hole_eV": {"r²SCAN": 0.39, "LAK": 0.39, "HSE06": 0.4}}], "other_atoms_within_4_Å": {"columns": "the atom (and its neighbours), its distance from the defect in Å, its initial-state shift in r²SCAN, and the change in that from the perfect film, in eV", "rows": ["In 37 (5 O) 2.00 0.39 0.19", "O 92 (In4) 2.25 0.41 0.47", "O 134 (In4) 3.05 0.10 0.10", "O 123 (In3Zn) 3.10 0.31 0.15", "O 115 (In3) 3.16 -0.21 0.10", "O 86 (In3) 3.17 0.27 0.27", "O 100 (In3Zn) 3.22 0.20 -0.09", "O 91 (In3Zn) 3.39 0.18 0.15", "O 95 (In3Zn) 3.42 0.62 -0.06", "O 84 (In4) 3.50 -0.35 -0.48", "O 93 (In3Zn) 3.55 0.06 0.11", "In 21 (5 O) 3.75 0.28 0.10", "O 153 (In2Zn) 3.99 -0.16 0.13"]}, "initial-state_shifts_in_r²SCAN_of_the_cell's_101_O": {"mean_change_from_the_perfect_film_of_the_12_within_4_Å_eV": 0.01, "greatest_eV": {"here": 0.89, "at_the_same_sites_in_the_perfect_film": 0.84}, "number_over_+0.8_eV": {"here": 1, "at_the_same_sites_in_the_perfect_film": 1}}, "mean_seconds_for_one_hole_on_16_vCPUs,_with_the_last_two_starting_from_r²SCAN's_orbitals": {"the start in PBEsol": 233, "r²SCAN": 377, "LAK": 568, "HSE06": 2614}, "run_times": ["r²SCAN ground state, with core levels and field gradients, in VASP, 2 runs (173 to 174 atoms): 563 to 649 s each on 16 vCPUs (AMD EPYC, Intel Xeon).", "single points with a core hole in r²SCAN, then LAK, then HSE06, in VASP, 3 runs (173 atoms): 3,634 to 4,061 s each on 16 vCPUs (AMD EPYC).", "LAK ground state, with core levels and field gradients, in VASP (173 atoms): 882 s on 16 vCPUs (AMD EPYC).", "HSE06 ground state, with core levels and field gradients, in VASP (173 atoms): 2,921 s on 16 vCPUs (AMD EPYC)."]}